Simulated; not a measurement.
{"formula": "Na2BaCeCl8", "space_group": "P2/m", "property": "orbital make-up of the electronic states", "method": {"name": "r²SCAN+rVV10, with Löwdin's projections of the states", "program": "our DFT code", "known_error": "In our tests on 61 crystals, our DFT code and VASP agreed within 0.05 eV on a centre and 1 point on a share nine times in ten, but another choice of orbitals often changes a share by 10 to 60% of itself, and typically moves a centre by 0.1 eV, or by 0.3 for an early metal's d and 0.7 for a metal's p."}, "notes": ["Our DFT code projects the states on free atoms' orbitals, made orthogonal by Löwdin's method, and our own script averages over energy, so counts and shares are approximate.", "A shell's centre is the mean energy of the middle 80% of its filled states, over all its element's atoms, and its marks are the means around their 10% and 90% points. Its count includes its share of the bonds, so a formally empty shell has one too.", "Energies are from the valence-band top, and states are counted down to −12 eV, or −17 for Ba 5p, Ce 5d and Cl 3p. A shell may have gaps between its marks, so its centre is a mean and needn't be a level. Weight in a distant band can pull a mark far out, and the centre too.", "The shares of the highest filled and the lowest empty state are means over any states that are degenerate with them. Those within 0.3 eV can differ, since a flatter band nearby can outweigh that state.", "The rest of the states lies in shells that aren't named, such as most elements' outer s, or in no orbital, as between the atoms. Most metals' empty p shells aren't projected on, so their neighbours' counts and shares take in part of that weight.", "The empty d shell of Ba is projected on for the shares, and not for the counts.", "The d shells of Ba and Ce are wide enough to take in part of the neighbours' states, so their weight in the filled states can be too high.", "These states are calculated without spin–orbit coupling, which would split Ba 5p and Ce 4f."], "caution": "The crystal's structure or ground state is in some doubt; see the notes after the results.", "values": {"filled_shells": {"Ba 5p": {"electrons_per_atom": 6.0, "centre_eV": -10.63, "lower_mark_eV": -11.1, "upper_mark_eV": -10.2}, "Ce 5d": {"electrons_per_atom": 1.8, "centre_eV": null, "lower_mark_eV": null, "upper_mark_eV": -1.8}, "Ce 4f": {"electrons_per_atom": 1.0, "centre_eV": -1.58, "lower_mark_eV": -2.6, "upper_mark_eV": -0.8}, "Cl 3p": {"electrons_per_atom": 5.5, "centre_eV": -1.83, "lower_mark_eV": -3.2, "upper_mark_eV": -0.7}}, "shares_within_0.3_eV_of_the_valence_band_top_percent": {"Cl 3p": 97, "Ba 5d": 1, "the rest": 1}, "shares_within_0.3_eV_of_the_conduction_band_bottom_percent": {"Ce 4f": 95, "Cl 3p": 5}, "shares_of_the_highest_filled_state_percent": {"Cl 3p": 98, "the rest": 1}, "shares_of_the_lowest_empty_state_percent": {"Ce 4f": 99}}, "structure": {"cell": {"a": 6.915, "b": 9.596, "c": 4.899, "beta": 94.64}, "sites": [["Na", "2i", 0, 0.2369, 0], ["Ba", "1g", 0.5, 0, 0.5], ["Ce", "1h", 0.5, 0.5, 0.5], ["Cl", "2m", 0.2365, 0, 0.9692], ["Cl", "2n", 0.2748, 0.5, 0.9866], ["Cl", "4o", 0.2542, 0.2803, 0.4873]], "relaxed_in": "r²SCAN+rVV10", "starting_structure": "a calculated one from the Alexandria database"}, "ground_state": {"method": "r²SCAN+rVV10", "program": "our DFT code", "energy_above_hull_meV_per_atom": 65, "magnetic_order": "none"}, "notes_on_the_results": {"notes": ["Part of Ce 5d lies far down, among the s bands, which pull its lower mark down to −14.3 eV, and can pull its centre too, which comes out at −4.66 eV, so neither is given as a value.", "The highest energy at which Ba 5p holds most of the states is −10.26 eV, and the next band begins 6.55 eV above that.", "The remaining notes are on the crystal's structure and ground state.", "The crystal's relaxation moved far from the starting structure.", "At its size, the gap in r²SCAN+rVV10 is typically 20 to 40% too narrow, by our tests, and can be under half the real one."]}, "run_times": {"this_property": ["Our DFT code, r²SCAN+rVV10 single point with density of states, 2 runs (12 atoms, 90 k-points, 576-point k-mesh for the density of states): 39 to 61 s each on 16 vCPUs (Intel Xeon).", "Of these, the runs added for the analysis of the shells (methods run: r²SCAN+rVV10) used 10 vCPU-minutes.", "Of these, the runs added for the analysis of the band edges (methods run: r²SCAN+rVV10) used 16 vCPU-minutes.", "A calculation may also rest on runs that weren't added for it."]}}